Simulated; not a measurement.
{"formula": "SrMo2O5(SeO3)2", "space_group": "P-1", "property": "refractive index and optical absorption", "method": {"name": "r²SCAN+rVV10 by independent particles, moved to HSE06's gap, without excitons, local fields, phonons or spin–orbit coupling", "program": "dft", "known_error": "In our tests on 54 crystals with direct gaps over 1.2 eV, it missed the refractive index measured below the gap by 3% on average, while Abbe numbers were about a quarter too high, and absorption near the edge was often only half the measured."}, "notes": ["Local fields would lower the index and the absorption most for light polarised perpendicular to its layers. In our tests on four layered semiconductors, that index less the one within the layers was 0.2 to 0.6 too high, so a large birefringence may be half the real one, and a small one many times too small or of the wrong sign.", "The onsets share the error of HSE06's gap. In our tests on 25 oxides of early transition metals to which it gave 2 to 4 eV, HSE06 missed the measured gap, mostly an edge of absorption, by 0.4 eV on average, and was usually too wide.", "Coordinates of k are in the reciprocal axes of the conventional cell.", "The remaining notes are on the crystal's structure and ground state.", "The gap in r²SCAN+rVV10 is typically 20 to 30% too narrow, by our tests."], "structure": {"cell": {"a": 7.782, "b": 8.14, "c": 8.801, "alpha": 83.16, "beta": 65.33, "gamma": 66.4}, "sites": [["Sr", "2i", 0.0748, 0.2241, 0.4748], ["Mo", "2i", 0.2232, 0.9664, 0.0503], ["Mo", "2i", 0.2301, 0.3736, 0.8031], ["Se", "2i", 0.256, 0.5508, 0.1455], ["Se", "2i", 0.2687, 0.7699, 0.6843], ["O", "2i", 0.0984, 0.5217, 0.0647], ["O", "2i", 0.1063, 0.9027, 0.8713], ["O", "2i", 0.1199, 0.7809, 0.1948], ["O", "2i", 0.14, 0.6293, 0.7153], ["O", "2i", 0.1703, 0.4846, 0.3384], ["O", "2i", 0.1864, 0.8967, 0.5476], ["O", "2i", 0.2335, 0.1691, 0.9248], ["O", "2i", 0.2598, 0.0296, 0.2091], ["O", "2i", 0.2769, 0.2803, 0.6176], ["O", "2i", 0.4506, 0.802, 0.9293], ["O", "2i", 0.4537, 0.3881, 0.7779]], "relaxed_in": "r²SCAN+rVV10", "starting_structure": "a measured one from the Crystallography Open Database"}, "values": {"refractive_index_at_long_wavelengths": 2.06, "electronic_permittivity": 4.24, "refractive_index_at_589_nm": 2.13, "refractive_index_at_589_nm_by_polarisation": {"perpendicular to the bc plane": 2.0, "at 4° from c": 2.17, "at 3° from b": 2.21}, "birefringence_at_long_wavelengths": 0.172, "birefringence_at_589_nm": 0.204, "abbe_number": 20, "onset_of_direct_absorption_at_1_per_μm_eV": 3.85, "onset_above_band_gap_eV": 0.16, "onset_of_direct_absorption_at_10_per_μm_eV": 4.31, "direct_absorption_at_589_nm_per_μm": 0, "efficiency_of_an_ideal_solar_cell_0.5_μm_thick_by_direct_absorption_percent": 0.2}, "ground_state": {"method": "r²SCAN+rVV10", "program": "dft", "energy_above_hull_meV_per_atom": 0, "magnetic_order": "none"}, "notes_on_the_results": {"notes": ["Every transition is moved up by 0.94 eV, which makes the least direct gap 3.76 eV, as in HSE06. The band gap in HSE06 is 3.69 eV, and without phonons nothing is absorbed between the two.", "The transition across r²SCAN+rVV10's least direct gap, at a point near k = (0.18, −0.36, 0.09), is weak: its Kane energy 2|p|²/m is 0.01 eV, as a mean over polarisations. The first transition at that point whose mean Kane energy is 1 eV or more lies 1.99 eV higher.", "Some polarisation reaches 1 per μm at 3.79 eV, and at 4.05 eV all of them do, a spread of 0.26 eV. The first polarisation lies at 20° from b and the last at 59° from c, 83° apart.", "Up to 11 eV, the mean ε₂, smoothed, has peaks of 5.5 at 4.9 eV and 4.9 at 8.3 eV."]}, "run_times": {"this_property": ["HSE06 single point with band energies (32 atoms, 3×3×3 k-mesh, bands at 3 k-points): 38 s on 32 vCPUs (AMD EPYC).", "r²SCAN+rVV10 single point with independent-particle optics, 2 runs (32 atoms, 48 k-points): 37 s (1 k-point for the optics, 81 empty bands) and 9.9 min (128 empty bands) on 16 vCPUs (AMD EPYC).", "Together these used 3.2 vCPU-hours."]}}